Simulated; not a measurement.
{"formula": "TlSn2VF8", "space_group": "P-1", "property": "Mössbauer parameters", "of": {"nucleus": "119Sn"}, "method": {"name": "r²SCAN", "program": "dft", "known_error": "In our tests its isomer shifts missed 27 measured ones by 0.12 mm/s on average, and its splittings were typically a quarter off, and too large for tin(II)."}, "notes": ["The parameters are for atoms at rest. Velocities are for the γ ray of 23.87 keV. They are calculated without the U, on the structure and in the magnetic order that r²SCAN+U gave. The splitting has the sign of eQVzz, for the excited level's tabulated quadrupole moment Q of −132 mb (Stone, IAEA, INDC(NDS)-0833, 2021).", "The hyperfine field rests on the calculated magnetic order, leaves out its orbital and dipolar parts, and isn't given as a value. At Sb in Pd₂MnSb it was 15% too large (Phys. Rev. C 13, OSTI 7362589).", "The isomer shift is against CaSnO₃ or SnO₂, from the density at the nucleus by a straight line that is fitted to the measured shifts of 27 sites. How well it ranks similar crystals hasn't been tested.", "Spin–orbit coupling is left out, which can move the gradients at and beside Tl and Sn. In our tests it moved some heavy elements' by next to nothing, and Bi's in Bi₂Se₃ by over half.", "The gradients are those of the magnetic state, whose order, uneven filling of the orbitals or slight distortion can give a site a gradient or an asymmetry that the structure's symmetry forbids.", "The remaining notes are on the crystal's structure and ground state.", "In our tests on five chlorides and bromides, the gap in r²SCAN with a U was up to 1.5 eV too narrow. We have tested no fluoride, whose gap may be several eV too narrow.", "r²SCAN+U can choose the wrong magnetic order, or give one to a crystal that really has none."], "caution": "The crystal's structure or ground state is in some doubt; see the notes after the results.", "structure": {"cell": {"a": 4.818, "b": 5.044, "c": 8.198, "alpha": 81.06, "beta": 87.14, "gamma": 91.22}, "sites": [["Tl", "1a", 0, 0, 0], ["Sn", "2i", 0.4707, 0.4514, 0.7393], ["V", "1b", 0, 0, 0.5], ["F", "2i", 0.1925, 0.8407, 0.3309], ["F", "2i", 0.2425, 0.8449, 0.6668], ["F", "2i", 0.2702, 0.3226, 0.453], ["F", "2i", 0.2478, 0.4242, 0.1083]], "relaxed_in": "r²SCAN+U (U = 1 eV on V)", "starting_structure": "a calculated one from the Alexandria database"}, "values": {"sites": {"Sn": {"isomer_shift_mm_per_s": 3.48, "quadrupole_splitting_mm_per_s": 1.91, "Vzz_1e21_V_per_m2": -22.4, "asymmetry": 0.41, "Vzz_axis": "at 39° to its shortest bond (to F)", "contact_hyperfine_field_T": null}}}, "ground_state": {"method": "r²SCAN+U", "program": "dft", "energy_above_hull_meV_per_atom": 46, "magnetic_order": "ferromagnetic", "kind_of_order_is_decided_in_this_method": false}, "notes_on_the_results": {"notes": ["At Sn the calculation gives a contact hyperfine field of −2.3 T, counted as positive along the crystal's net spin moment.", "By Löwdin's projections, Sn's valence shell holds 1.70 s and 1.10 p electrons, of which the p orbital along the axis of Vzz holds 0.48 electrons, and the two across it 0.31 each on average. These counts move charge from anions to cations, so they compare only between sites with like neighbours, and to about 0.03 electron. In our tests an imbalance of under 0.2 electron followed the gradient poorly. In a few test crystals an s electron was worth about +3.6 mm/s of shift, and a p electron −0.4.", "The remaining notes are on the crystal's structure and ground state.", "Started from a learned potential's guess instead, DFT relaxes the crystal into another form, with space group P-1 and 16.89 Å³ per atom, which is 23 meV per atom lower, and which the energy above the hull doesn't count.", "The magnetic order is undecided, since the lowest states are too close to rank with confidence.", "The gap depends on the order: in r²SCAN+U and on the same k-points, another state, with opposed spins and no net moment, has a gap that is 0.10 eV wider.", "The electrons with a U may settle in several states, and this is the lowest that a search found in this cell."]}, "run_times": {"this_property": ["r²SCAN single point (12 atoms, 60 k-points, spin-polarised): 58 s on 4 vCPUs (Intel Xeon).", "r²SCAN single point, 2 runs (12 atoms, 224 k-points, spin-polarised): 56 to 65 s each on 16 vCPUs (Intel Xeon).", "r²SCAN single point with electric field gradients (12 atoms, 224 k-points, spin-polarised): 57 s on 16 vCPUs (Intel Xeon).", "Together these used 51 vCPU-minutes."]}}